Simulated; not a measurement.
{"formula": "Co4InS8", "space_group": "F-43m", "property": "plasma frequency and Fermi velocity", "method": {"name": "r²SCAN", "program": "The DFT code and BoltzTraP2 26.3.1", "known_error": "In our tests on 28 metals, its plasma frequencies missed the measured ones by 13% in the median and were mostly too high, most of all in the magnets Fe and FeSn, at 1.7 and 2.6 times the measured."}, "notes": ["BoltzTraP2 interpolated the bands from 45 irreducible k-points. The sums over the Fermi surface are at 300 K, without spin–orbit coupling. The plasma frequency is Drude's, unscreened. All electrons are taken to have one mean free path λ, which isn't calculated. Correlations that make electrons heavier are left out.", "These are the figures of the magnetic order that is given, and can change much with that order."], "caution": "The crystal's structure or ground state is in some doubt; see the notes after the results.", "values": {"plasma_frequency_eV": 1.05, "rms_fermi_velocity_1e5_m_per_s": 0.91, "resistivity_times_mean_free_path_1e-16_ohm_m2": 45.0, "spin_polarisation_of_current_percent": -87}, "structure": {"cell": {"a": 9.714}, "sites": [["Co", "16e", 0.3791, 0.3791, 0.3791], ["In", "4a", 0, 0, 0], ["S", "16e", 0.1437, 0.1437, 0.1437], ["S", "16e", 0.6083, 0.6083, 0.6083]], "relaxed_in": "r²SCAN", "starting_structure": "a calculated one from the Alexandria database"}, "ground_state": {"method": "r²SCAN", "program": "dft", "energy_above_hull_meV_per_atom": 78, "magnetic_order": "ferromagnetic", "kind_of_order_is_decided_in_this_method": false}, "notes_on_the_results": {"notes": ["The mean plasma frequency is 0.27 eV for the majority spin and 1.02 eV for the minority spin, which add in squares. In these sums the two spins have 0.13 and 0.77 states per eV and atom, with root-mean-square velocities of 0.61 and 0.95 × 10⁵ m/s. With one relaxation time, the current's spin polarisation is 87%, in favour of the minority spin.", "The remaining notes are on the crystal's structure and ground state.", "The magnetic order is undecided, since the lowest states are too close to rank with confidence. DFT often gives a metal weak moments that the real one lacks, so this one's may not be real.", "The ground state's Fermi level lies less than 0.1 eV below a gap of about 0.8 eV, with 1 hole between them for every 13 atoms."]}, "run_times": {"this_property": ["r²SCAN single point with band energies, 3 runs (13 atoms, 7×7×7 k-mesh, spin-polarised): from 15 s (bands at 20 k-points) to 2.4 min (bands at 320 k-points) on 16 vCPUs (Intel Xeon), summing to 3.4 min.", "BoltzTraP2, band interpolation and Boltzmann transport, 2 runs (13 atoms, 11 bands): 4 s (20 irreducible k-points) and 4 s (45 irreducible k-points) on 4 vCPUs (Intel Xeon).", "Together these used 55 vCPU-minutes."]}}